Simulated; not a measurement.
{"formula": "TiNb3(PO4)6", "space_group": "P1", "property": "relaxed structure and formation energy", "method": {"name": "r²SCAN+U (U = 1.4 eV on Ti)", "program": "dft", "known_error": "On oxides and halides with a U in our tests, it missed measured formation enthalpies by 0.03 eV per atom and volumes by 1% on average. Its competing phases and elements may have used any of our builds. Put on one zero, their energies agreed within 0.13 meV per atom in nine of ten, but about one magnetic run in fifty ended in another state."}, "notes": ["A learned potential took the relaxation's first steps, and DFT finished it. No distortion of lower symmetry was looked for, except any that an order of spins or orbitals brings, so the crystal may be unstable against one.", "The hull is built from a list of measured and predicted phases of these elements, in the same method. Most of those were relaxed by a learned potential and then loosely by DFT, which in a few left the potential's cell as it was.", "The energies of the metals with a U, and of O₂, F₂ and Cl₂, each have a shift that is fitted to measured formation enthalpies.", "A label such as Nb1 counts that element's sites, in the structure's order.", "The formation energy is relative to Ti's fitted energy, bcc Nb, black P (measured enthalpies usually start from red P or else from white P, which lies higher) and O₂'s fitted energy.", "Our list of phases has no other structure of this formula, so none was compared.", "The relaxed crystal is itself among the listed phases, one from the Materials Project.", "In our tests on six oxides and oxyhalides of Ti or V with one d electron, the gap in r²SCAN with a U was 0.1 to 0.7 eV too narrow in three, but about 0.8 too wide in the three whose measured gaps are only 0.1 to 0.2 eV.", "r²SCAN+U can choose the wrong magnetic order, or give one to a crystal that really has none.", "A U can give moments to a compound with one d electron that really has none, as it does the metal SrVO₃, and VO₂, whose ions really pair.", "With a U, an order of the d orbitals can distort a crystal far more than it really does."], "caution": "Some of these results are doubtful; see the notes after them.", "structure": {"cell": {"a": 8.689, "b": 8.691, "c": 8.935, "alpha": 90.18, "beta": 118.84, "gamma": 119.96}, "sites": [["Ti", "1a", 0, 0, 0], ["Nb", "1a", 0.0007, 0.4995, 0.5004], ["Nb", "1a", 0.5672, 0.2827, 0.8495], ["Nb", "1a", 0.5671, 0.7831, 0.3467], ["P", "1a", 0.0655, 0.3917, 0.1705], ["P", "1a", 0.0666, 0.1738, 0.6781], ["P", "1a", 0.501, 0.1083, 0.1744], ["P", "1a", 0.5065, 0.8905, 0.68], ["P", "1a", 0.7842, 0.6737, 0.1732], ["P", "1a", 0.7879, 0.6135, 0.6785], ["O", "1a", 0.0555, 0.156, 0.8387], ["O", "1a", 0.0557, 0.2159, 0.1465], ["O", "1a", 0.0695, 0.435, 0.3397], ["O", "1a", 0.0875, 0.3554, 0.6433], ["O", "1a", 0.2657, 0.1907, 0.7055], ["O", "1a", 0.273, 0.5623, 0.1993], ["O", "1a", 0.2881, 0.729, 0.6408], ["O", "1a", 0.3135, 0.0942, 0.153], ["O", "1a", 0.4929, 0.9282, 0.1988], ["O", "1a", 0.5048, 0.8598, 0.5091], ["O", "1a", 0.5156, 0.0722, 0.7059], ["O", "1a", 0.52, 0.1382, 0.0121], ["O", "1a", 0.6324, 0.4949, 0.0089], ["O", "1a", 0.633, 0.4408, 0.7042], ["O", "1a", 0.6384, 0.7088, 0.1977], ["O", "1a", 0.6502, 0.6402, 0.506], ["O", "1a", 0.6815, 0.8971, 0.8434], ["O", "1a", 0.7101, 0.2699, 0.3454], ["O", "1a", 0.869, 0.0072, 0.5054], ["O", "1a", 0.8765, 0.3808, 0.0071], ["O", "1a", 0.902, 0.6305, 0.3422], ["O", "1a", 0.9188, 0.5617, 0.6473], ["O", "1a", 0.9377, 0.7848, 0.8403], ["O", "1a", 0.9415, 0.8386, 0.1546]], "relaxed_in": "r²SCAN+U (U = 1.4 eV on Ti)", "before_relaxation": {"source": "a calculated one from the Materials Project", "space_group": "R3", "cell": {"a": 8.797, "c": 22.226}, "sites": [["Ti", "3a", 0, 0, 0], ["Nb", "3a", 0, 0, 0.2178], ["Nb", "3a", 0, 0, 0.4999], ["Nb", "3a", 0, 0, 0.7174], ["P", "9b", 0.0007, 0.282, 0.1072], ["P", "9b", 0.005, 0.715, 0.609], ["O", "9b", 0.0255, 0.196, 0.0516], ["O", "9b", 0.0252, 0.8264, 0.5526], ["O", "9b", 0.0271, 0.8284, 0.268], ["O", "9b", 0.0282, 0.1994, 0.768], ["O", "9b", 0.1605, 0.692, 0.3313], ["O", "9b", 0.1611, 0.4696, 0.8312], ["O", "9b", 0.1623, 0.4675, 0.1155], ["O", "9b", 0.1657, 0.694, 0.6163]]}}, "values": {"formation_energy_eV_per_atom": -2.752, "energy_above_hull_meV_per_atom": 0, "band_gap_eV": 0.44, "gap_is_direct": false, "least_direct_gap_eV": 0.46, "density_g_per_cm3": 3.07, "volume_Å3_per_atom": 14.26, "magnetic_order": "ferromagnetic", "kind_of_order_is_decided_in_this_method": false, "net_moment_μB_per_formula_unit": 1.0, "dimensions_of_bonding": 3, "is_polar": true, "nearest_neighbours_Å": {"P–O": 1.49, "Nb–O": 1.94, "Ti–O": 1.98}, "neighbours": {"Ti": "6 O at 1.98 to 2.05 Å [TiO₆ octahedron]", "Nb1, Nb2 and Nb3": "6 O at 1.94 to 2.00 Å [NbO₆ octahedron]", "P1, P2, P3, P4, P5 and P6": "4 O at 1.49 to 1.55 Å", "O1, O2, O8, O17, O23 and O24": "1 P at 1.49 to 1.50 Å and 1 Ti at 1.98 to 2.05 Å (P–O–Ti 147 to 152°)", "O3, O4, O5, O6, O7, O9, O10, O11, O12, O13, O14, O15, O16, O18, O19, O20, O21 and O22": "1 P at 1.54 to 1.55 Å and 1 Nb at 1.94 to 2.00 Å (P–O–Nb 152 to 162°)"}, "lowest_mixture_of_other_formulas": [{"formula": "Nb2(PO4)3", "space_group": "R-3c", "share_of_atoms": 0.5, "formation_energy_eV_per_atom": -2.699, "structure_is_from": "the Materials Project"}, {"formula": "TiNb(PO4)3", "space_group": "R3c", "share_of_atoms": 0.5, "formation_energy_eV_per_atom": -2.79, "structure_is_from": "the Materials Project"}], "energy_above_that_mixture_meV_per_atom": -7}, "notes_on_the_results": {"notes": ["The crystal's structure is within 0.1 Å of space group R3.", "The crystal's relaxation began in space group R3 with 34 atoms in the primitive cell, and didn't keep that symmetry.", "Through its 6 O, Ti shares corners with 6 P. Through its 6 O, each Nb shares corners with 6 P. Through its 4 O, each P shares corners with 1 Ti and 3 Nb.", "The magnetic order is undecided, since the lowest states are too close to rank with confidence. The spins lie 8.7 Å or more apart and hardly couple, so they would be paramagnetic at all but the lowest temperatures.", "Occupations of the d shells' natural orbitals, out of 1 for each spin, with U = 1.4 eV on Ti: Ti, majority 0.94, 0.21, 0.18, 0.10 × 2 and minority 0.19, 0.18, 0.09 × 2, 0.06.", "The electrons with a U may settle in several states, and this is the lowest that a search found in this cell. The orbitals with a U have less symmetry than the starting structure, and the atoms were free to follow.", "The band gap is indirect, from the zone-boundary point k = (0, 0.5, 0) to the zone-boundary point k = (0, 0, 0.5). Both edges of the gap belong to the majority spin. The least direct gap within one spin lies at the zone-boundary point k = (0, 0, 0.5). Here k is in the reciprocal axes of the conventional cell."]}, "run_times": {"relaxation_and_ground_state": ["The learned potential PET-MAD, first guess at the structure, which DFT may not use (34 atoms): 18 s on 4 vCPUs (AMD EPYC).", "r²SCAN+U single point, 19 runs: from 22 s (34 atoms, 48 k-points, light settings) to 5.0 min (34 atoms, 192 k-points, spin-polarised) on 16 vCPUs (AMD EPYC), summing to 27 min.", "r²SCAN+U search for the lowest filling of the orbitals, 3 runs (34 atoms, spin-polarised, light settings): from 4.3 min (8 k-points) to 11 min (9 k-points) on 4 vCPUs (AMD EPYC), summing to 21 min.", "r²SCAN+U relaxation, 7 runs (34 atoms): from 66 s (48 k-points, 10 steps) to 17 min (48 k-points, spin-polarised, 19 steps) on 16 vCPUs (AMD EPYC), summing to 35 min.", "r²SCAN+U single point with band energies, 2 runs (34 atoms, 108 k-points, spin-polarised): 2.1 min (bands at 38 k-points) and 3.2 min (bands at 114 k-points) on 16 vCPUs (AMD EPYC).", "Together these used 19 vCPU-hours."]}}